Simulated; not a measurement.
{"material": "amorphous Ga₂₉Sn₂₈In₂₂Zn₂₁ oxide", "nominal_atomic_percent": {"Ga": 11.44, "In": 8.68, "O": 60.55, "Sn": 11.05, "Zn": 8.28}, "how_its_cells_were_made": "The learned potential PET-MAD-S 1.6 cooled 6 melts of about 99 atoms (starting temperature 3300 to 4000 K) at 75 to 220 K/ps, with its pressure corrected to DFT's, to 45% of their starting temperature, and then to 300 K in a few ps. VASP, in r²SCAN+rVV10 without spin, then relaxed each glass's atoms and volume at 0 K. Springs kept the hot anions from pairing. So fast a quench leaves more disorder than a real glass has, and the composition may really crystallise or unmix.", "cell": "Number 6 of 6. One cell's values scatter about the glass's.", "atoms_in_the_cell": {"Ga": 11, "In": 9, "O": 60, "Sn": 11, "Zn": 8}, "structure": {"method": "A learned potential's quench, last relaxed in r²SCAN+rVV10 by our DFT code.", "cubic_cell_side_angstrom": 10.73, "positions_angstrom": {"Ga": [[0.71, 1.64, 2.97], [6.84, 2.9, 1.99], [3.3, 9.76, 2.11], [8.22, 5.5, 5.51], [8.42, 10.62, 9.59], [6.01, 0.16, 0.87], [8.14, 8.56, 5.42], [5.4, 6.02, 1.34], [10.66, 7.3, 2.19], [0.9, 9.46, 4.67], [6.32, 7.75, 3.22]], "In": [[9.76, 4.19, 3.29], [2.85, 6.71, 10.67], [5.41, 6.38, 5.51], [8.35, 2.49, 8.06], [3.06, 7.06, 3.5], [0.07, 7.0, 6.17], [3.02, 0.95, 5.12], [0.43, 4.76, 8.53], [3.25, 10.35, 9.53]], "O": [[9.93, 3.6, 7.22], [9.12, 1.65, 9.83], [4.98, 10.59, 2.37], [3.35, 6.75, 5.6], [7.65, 4.38, 9.26], [1.09, 2.58, 9.4], [9.79, 8.87, 1.58], [7.4, 1.14, 3.09], [6.96, 0.77, 8.79], [4.58, 9.69, 7.65], [6.66, 4.7, 1.23], [3.73, 5.21, 1.21], [1.42, 8.64, 6.5], [3.48, 7.96, 1.7], [8.7, 3.25, 1.57], [6.79, 4.93, 6.59], [10.42, 0.88, 1.36], [1.34, 5.42, 6.76], [2.25, 10.32, 0.65], [2.16, 2.77, 6.19], [10.14, 9.65, 9.4], [1.23, 0.35, 5.95], [0.69, 3.26, 1.93], [0.96, 7.25, 0.63], [6.16, 1.93, 0.57], [10.51, 6.77, 8.3], [5.36, 6.52, 10.07], [8.68, 6.86, 10.34], [8.51, 7.1, 6.65], [2.35, 5.07, 9.42], [9.46, 5.91, 2.09], [5.06, 1.13, 5.18], [3.32, 2.49, 0.74], [2.45, 4.88, 3.64], [7.71, 4.04, 4.29], [7.42, 8.84, 9.13], [9.65, 0.87, 7.18], [9.93, 5.56, 4.9], [5.3, 3.12, 3.15], [6.8, 2.19, 6.69], [7.3, 6.98, 4.61], [10.5, 2.56, 4.36], [5.48, 6.97, 7.56], [2.6, 9.88, 3.86], [2.53, 1.92, 3.35], [0.96, 7.66, 3.69], [4.83, 3.75, 8.91], [6.47, 7.57, 1.46], [5.16, 8.7, 4.31], [7.1, 10.01, 5.85], [4.57, 4.3, 5.7], [10.16, 4.46, 10.34], [5.08, 6.23, 3.32], [3.21, 8.19, 9.17], [10.65, 10.72, 3.62], [9.93, 8.94, 5.53], [3.76, 1.46, 8.88], [5.06, 9.81, 10.47], [7.81, 10.32, 0.72], [7.73, 9.24, 3.44]], "Sn": [[0.19, 2.1, 6.25], [2.64, 4.63, 5.61], [8.46, 5.05, 0.42], [8.96, 10.58, 2.5], [6.02, 5.24, 8.52], [6.12, 10.49, 4.12], [2.99, 3.18, 9.68], [10.46, 2.59, 0.24], [5.44, 8.39, 9.05], [6.1, 3.13, 5.12], [3.36, 3.53, 2.38]], "Zn": [[6.06, 0.28, 7.13], [3.2, 8.21, 7.05], [10.57, 7.7, 9.92], [7.97, 8.33, 0.59], [8.5, 7.3, 8.47], [10.67, 9.94, 7.28], [5.65, 2.05, 9.43], [0.39, 9.96, 0.45]]}}, "density": {"method": "The volume that VASP's r²SCAN+rVV10 gave after the learned potential's quench.", "known_error": "It was 4% from the measured density (root mean square) in 45 oxide glasses and dense films.", "g_per_cm3": 6.17}, "thermal_conductivity": {"method": "Calculated by the harmonic theory of Allen and Feldman, in r²SCAN+rVV10 without spin, by our plane-wave PAW DFT code. That relaxed the cell's atoms again at its volume, to 0.003 eV/Å, and found its force constants by perturbation theory, at 500 eV and Γ. They were interpolated to 4×4×4 wavevectors, with the long-ranged forces of the Born charges. A mode's diffusivity sums its couplings to the others by the heat flux, and we gave that sum's delta function a Gaussian's standard deviation of 1 meV, which is four spacings of the lower half of the modes. The modes have Bose–Einstein statistics, and the structure is frozen at every temperature. Anharmonicity, the long free paths of sound waves, any electrons' heat and a film's interfaces are left out.", "known_error": "It usually reads low, and it failed its check on films. For about 55 bulk oxide glasses at room temperature, it gave a median 0.8 of the measured value, and 0.65 to 1.1 for eight in ten. About a quarter of those were measured as diffusivities, which we multiplied by our own heat capacities. For 19 oxide and nitride films the median was 0.8 too, but that range was 0.5 to 1.6, and it predicted the changes between one laboratory's films no better than assuming none. In–Zn and In–Ga–Zn oxides read 0.45 to 0.75, and no oxide of Hf or Zr could be checked. Other temperatures are nearly unchecked, and the cold values can be much lower still, as Si₃N₄'s was at 100 K.", "at_300_k_w_per_m_k": 0.794, "along_x_y_and_z_at_300_k_w_per_m_k": [0.797, 0.804, 0.781], "by_temperature_w_per_m_k": {"100 K": 0.443, "150 K": 0.586, "200 K": 0.683, "250 K": 0.748, "300 K": 0.794, "400 K": 0.849, "500 K": 0.879, "600 K": 0.896}}, "dielectric_response": {"method": "Perturbation theory in r²SCAN+rVV10 by our DFT code, on a shifted 2×2×2 mesh, with the ions' part from the harmonic modes at Γ. One soft mode can dominate that part in a cell.", "known_error": "These weren't themselves checked against measurements. In 356 oxide cells both constants were a median 2% above those of a method in VASP, whose static constant erred by about 25% against measured oxides. That one was 1.6 to 1.8 times too high for five of nine films with much La or Zr, and only 0.4 to 0.6 of the four highest measured constants, those of Nb₂O₅, SrTa₂O₆, LaLuO₃ and a bismuth borate.", "electronic_dielectric_constant": 4.19, "static_dielectric_constant": 13.7, "mean_born_charges_e": {"Ga": 3.04, "In": 3.3, "O": -2.07, "Sn": 3.96, "Zn": 2.17}}, "notes_on_the_results": {"remarks": ["1 of the 6 melts showed Bragg peaks at first, and ended amorphous only when cooled again, faster."]}, "run_times": ["r²SCAN+rVV10 relaxation, perturbation theory with a field and Allen–Feldman sums in our DFT code (99 atoms): 655 s on 16 vCPUs (AMD EPYC)."]}